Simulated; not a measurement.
{"formula": "YNiAs", "space_group": "P-6m2", "property": "Bader charges", "method": {"name": "r²SCAN, with Bader's analysis of the density", "program": "our DFT code", "known_error": "In our tests on over 100 crystals, our DFT code's and VASP's mean charges of an element differed by 0.01 e in the median, and by about 0.3 e at most, in perchlorates, where our DFT code's match a calculation with all the electrons."}, "notes": ["A Bader charge is not an oxidation state: in a salt it's usually smaller, and in an alloy it also counts how the atoms share the space.", "Our own script averages the atoms' charges, and gives any maximum of the density on a bond between two like atoms of a non-metal or metalloid to those atoms.", "Electrons between the atoms, as in an electride, count as an atom's unless the density has a maximum there."], "caution": "The crystal's structure or ground state is in some doubt; see the notes after the results.", "values": {"mean_charges_e": {"Y": 1.77, "Ni": -0.59, "As": -1.18}, "mean_basin_volumes_Å3": {"Y": 15.1, "Ni": 16.7, "As": 22.9}}, "structure": {"cell": {"a": 4.008, "c": 3.933}, "sites": [["Y", "1a", 0, 0, 0], ["Ni", "1d", "1/3", "2/3", 0.5], ["As", "1f", "2/3", "1/3", 0.5]], "relaxed_in": "r²SCAN", "starting_structure": "a calculated one from the Materials Project"}, "ground_state": {"method": "r²SCAN", "program": "our DFT code", "energy_above_hull_meV_per_atom": 44, "magnetic_order": "none"}, "notes_on_the_results": {"notes": ["The remaining notes are on the crystal's structure and ground state.", "Another structure of this formula, one built by analogy with a form of DyNiAs, in space group P6_3/mmc, lies 5 meV per atom below the crystal."]}, "run_times": {"this_property": ["Our DFT code, r²SCAN single point with Bader charges (3 atoms, 17×17×17 k-mesh): 22 s on 4 vCPUs (AMD EPYC)."]}}